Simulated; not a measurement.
{"formula": "Cu2MgSiTe4", "space_group": "I-42m", "property": "Pockels effect", "method": {"name": "r²SCAN perturbation theory for χ⁽²⁾, the Raman tensors and the Born charges, and r²SCAN+rVV10 finite displacements for the vibrations at Γ, in a clamped cell at 0 K and at low optical frequency", "program": "Our DFT code, with our own scripts for combining those by Veithen, Gonze and Ghosez's formula", "known_error": "In our tests on three crystals whose gaps in r²SCAN are under 1.5 eV, CdSe's r was 0.9 times the measured one, GaAs's 1.4 times, and CuCl's had the wrong sign."}, "notes": ["r is in Voigt's notation, with x, y and z along a, b and c. Symmetry gives the entries that aren't listed, and all change sign in the inverted crystal.", "Each largest value is over all polarisations of the light and directions of the field. The field's sense, which isn't given, is the one that makes r positive, and its parts' signs follow that.", "A field E changes the refractive index n by −n³rE/2.", "Copper's filled 3d levels lie too high in r²SCAN, which often makes the gap far too narrow, so the electrons' response may be several times too large.", "The values leave out spin–orbit coupling.", "The remaining notes are on the crystal's structure and ground state.", "r²SCAN+rVV10 puts Cu's and Ag's filled d levels too high, so such a compound's gap is typically 0.6 to 1.1 eV too narrow, and can close.", "With spin–orbit coupling a gap in r²SCAN+rVV10 is usually too narrow, so it needn't be nearer the real one than the gap without."], "structure": {"cell": {"a": 6.11, "c": 11.741}, "sites": [["Cu", "4d", 0, 0.5, 0.25], ["Mg", "2a", 0, 0, 0], ["Si", "2b", 0, 0, 0.5], ["Te", "8i", 0.232, 0.232, 0.3667]], "relaxed_in": "r²SCAN+rVV10", "starting_structure": "a calculated one, made by putting other elements into a structure from the Materials Project or the Crystallography Open Database and relaxing it with the learned potential PET-OMat"}, "values": {"largest_r_pm_per_V": 5.81, "largest_n3r_pm_per_V": 163, "largest_n3r_over_the_permittivity_along_the_field_pm_per_V": 15.3, "of_the_largest_r": {"light_polarised": "at θ = 56° from z and φ = 45° from x", "field": "at θ = 53° from z and φ = 45° from x", "electrons_part_pm_per_V": 5.95, "ions_part_pm_per_V": -0.14, "clamped_permittivity_along_the_field": 10.7, "vibrations_that_give_most": [{"frequency_cm-1": 175, "part_pm_per_V": 0.39, "kinetic_energy": "59% on Cu and 41% on Te"}, {"frequency_cm-1": 244, "part_pm_per_V": -0.34, "kinetic_energy": "86% on Mg and 14% on Te"}, {"frequency_cm-1": 358, "part_pm_per_V": -0.16, "kinetic_energy": "86% on Si"}]}, "r_pm_per_V": {"r63": 5.13, "r41": 4.98}, "electrons_parts_pm_per_V": {"r63": 5.54, "r41": 4.94}, "ions_parts_pm_per_V": {"r63": -0.41, "r41": 0.04}, "refractive_indices_for_light_polarised": {"across c": 2.98, "along c": 3.156}}, "ground_state": {"method": "r²SCAN+rVV10", "program": "our DFT code", "energy_above_hull_meV_per_atom": 25, "magnetic_order": "none"}, "repeats": [{"of": "the Pockels tensor", "report": ["Pockels effect: not repeated. The semilocal gap is under 1.8 eV, which is too narrow for the k-points that we allow in ABINIT."]}], "notes_on_the_results": {"notes": ["The electrons' response keeps r²SCAN's own gap, which is about 1.0 eV on its k-mesh, though a mesh can miss the band edges. The cell is clamped, as above its acoustic resonances, so the part that a piezoelectric strain adds is left out.", "The product n³r is largest for about the same light and field as r.", "The ratio of n³r to the clamped permittivity along the field is largest for about the same light and field as r."]}, "run_times": {"this_property": ["Our DFT code, r²SCAN DFPT Raman tensors and χ⁽²⁾ with their ground state (8 atoms, 4×4×4 k-mesh, 8×8×8 k-mesh for the density and further k-points of its own for the field's response): 3.8 min on 16 vCPUs (AMD EPYC).", "Our DFT code, r²SCAN+rVV10 finite-difference Γ-point phonons with their ground state (8 atoms, 5×5×5 k-mesh): 6 s on one H100 GPU.", "Our DFT code, r²SCAN DFPT permittivity and Born charges with their ground state (8 atoms, 5×5×5 k-mesh, further k-points of its own for the field's response): 84 s on 4 vCPUs (AMD EPYC).", "Together these used 66 vCPU-minutes and 6 s of an H100."]}}